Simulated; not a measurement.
{"formula": "Ru3Al2Si3", "space_group": "P-1", "property": "point defect", "of": {"defect": "interstitial Al"}, "method": {"name": "DD-RSH-CAM supercell at one k-point, with the atoms held where r²SCAN left them after a search in PBEsol, and corrected for its size", "program": "VASP 6.6.1, with our DFT code for the band gap and the permittivities, and pydefect 0.10.1 for the correction"}, "notes": ["Charges from +3 to +1 were calculated, in a supercell of 80 atoms whose images lie 10.5 Å apart. There, at one mean-value k-point, away from Γ, VASP relaxed nine defect structures with PBEsol, and then, with r²SCAN, the best at each charge that the defect held. A relaxation stops, often at its first step in the second functional, once it is predicted to gain under 4 meV more in the first or 8 meV in the second, and that gain is counted. One that runs out of steps may have up to 50 meV left. The size correction (after Kumagai and Oba) uses a static permittivity of 35 to 43 by axis, from our DFT code's perturbation theory with r²SCAN. That functional gives this crystal a direct gap of only 0.19 eV, so the permittivity is a rough one, from a coarse k-mesh that avoids the points of high symmetry.", "VASP then ran DD-RSH-CAM on three of the defect's structures and on the perfect cell, with the atoms held. Those are the states that were stable in r²SCAN or might become so, and the hybrid hasn't tested any other charge. The valence-band top is the perfect cell's highest level, moved by r²SCAN's step from its k-point to the true top, and the gap of 0.4 eV is DD-RSH-CAM's by our DFT code. DD-RSH-CAM's share of exact exchange falls from 100% at short range to 4% at long range, which is the inverse of the crystal's electronic permittivity, and is half way between at 0.3 Å. Where a band edge is made of d levels whose shell isn't full, DD-RSH-CAM's gap can be far too wide: by 1 to 3 eV in the monoxides from MnO to NiO (Liu et al., 2020, J. Phys.: Condens. Matter 32, 015502). In our tests it is 0.7 eV too wide in TiO₂, whose shell is empty, and in LiCoO₂, whose cobalt has no moment, it is 6.5 eV where HSE06 gives 4.2.", "The remaining notes are on the crystal's structure and ground state.", "In an intermetallic compound, boride, carbide or silicide of a transition metal, the gap in r²SCAN can be too wide as well as too narrow."], "caution": "Some of these results are doubtful; see the notes after them.", "structure": {"cell": {"a": 4.756, "b": 6.635, "c": 7.817, "alpha": 102.7, "beta": 106.35, "gamma": 100.59}, "sites": [["Ru", "2i", 0.0399, 0.2886, 0.4217], ["Ru", "2i", 0.1372, 0.32, 0.0571], ["Ru", "2i", 0.3683, 0.0269, 0.2343], ["Al", "2i", 0.048, 0.643, 0.2681], ["Al", "2i", 0.4219, 0.6749, 0.0592], ["Si", "2i", 0.1891, 0.9771, 0.8884], ["Si", "2i", 0.2657, 0.0253, 0.5227], ["Si", "2i", 0.4589, 0.5848, 0.6484]], "relaxed_in": "r²SCAN", "starting_structure": "a guess, made by putting other elements into another crystal's structure, and relaxing or resizing it with learned potentials"}, "values": {"host_band_gap_eV": 0.42, "stable_charges": null, "transition_levels": [{"charges": "+3/+1", "above_valence_band_eV": 0.16, "below_conduction_band_eV": 0.26}, {"charges": "+1/0", "above_valence_band_eV": null, "below_conduction_band_eV": null}]}, "ground_state": {"method": "r²SCAN", "program": "our DFT code", "energy_above_hull_meV_per_atom": 0, "magnetic_order": "none"}, "notes_on_the_results": {"notes": ["Those differ slightly, which adds to the error of any difference between the runs, and can by itself fail a check.", "The study in r²SCAN has these doubts. No charge more negative than +1 was calculated. The defect may rearrange again to take more carriers, so which of those are stable isn't known. The hybrid ran only on its structures, so a level beside a charge of 0 isn't settled here either.", "As the Fermi level rises through the gap, the defect's charge seems to go from +3 to +1, then 0. (+3/+1) lies 0.16 eV above the valence-band top and 0.26 eV below the conduction-band bottom. It takes more than one electron at once (negative U), and there the charge +2 lies 0.12 eV higher. (+1/0) is shallow: no supercell had that charge, and a hydrogen-like model with a calculated band mass of 0.42 free-electron masses binds it by under 0.01 eV. No negative state was found to be stable in the gap.", "Counting from the valence-band top, the study from r²SCAN's energies, in HSE06's gap of 0.6 eV, has (+3/+1) at 0.41 eV; (+1/0) shallow, under 0.01 eV from the conduction-band bottom by a hydrogen-like model. That puts (+3/+1) 0.19 eV below HSE06's conduction-band bottom. Not all of that study's levels are settled.", "At a charge of +3, it has 6 Ru at 2.40 to 2.90 Å, 3 Al at 2.42 to 2.80 Å and 3 Si at 2.46 to 2.71 Å, and one Al atom has moved 1.4 Å away from it. At a charge of +1, it has 2 Si at 2.48 Å, 5 Ru at 2.50 to 2.72 Å and 1 Al at 2.93 Å, and one Si atom has moved 2.3 Å away from it.", "This method can miss carriers that trap themselves on low-spin Co in its oxides, so it may miss one on Ru here, and a shallow level may in truth be deep. No run was made at a charge of 0, so a deeper state there isn't ruled out. No run was made at a negative charge, since the search stops where PBEsol shows no level of the defect's own for more electrons, so such a state isn't ruled out. That near the valence-band top, and at so high a charge, (+3/+1) may not lie in the gap at all, given the error of the correction for the cell's size.", "Only its likeliest places were calculated, so a lower one may have been missed. At a charge of +1 it has pushed one Si so far that it may have taken that atom's site, and left that atom as the interstitial. The two may then cost less apart. Only the nearest neighbours are listed, so longer bonds may be left out."], "on_the_method": {"known_error": "This sort of defect wasn't checked systematically, but donors' levels deeper than 0.1 eV were 0.4 eV from measured ones on average, and anion vacancies' 0.2 eV."}}, "run_times": {"this_property": ["Our DFT code, r²SCAN DFPT permittivity and Born charges with their ground state (16 atoms, 192 k-points, further k-points of its own for the field's response): 2.6 min on 16 vCPUs (AMD EPYC).", "Our DFT code, RPA@r²SCAN dielectric matrix at one q-point with its ground state (16 atoms, 4 k-points, 929 empty bands, 150 eV screening cutoff): 27 s on 16 vCPUs (AMD EPYC).", "Our DFT code, DD-RSH-CAM single point (16 atoms, 72 k-points): 3.0 min on 16 vCPUs (AMD EPYC).", "Our DFT code, DD-RSH-CAM's screened stand-in single point with band energies, 2 runs (16 atoms, 72 k-points): 5.3 min (bands at 5 k-points) and 7.2 min (bands at 7 k-points) on 16 vCPUs (Intel Xeon).", "Our DFT code, r²SCAN single point (16 atoms, 45 k-points): 10 s on 4 vCPUs (AMD EPYC).", "Our DFT code, HSE06 single point with band energies, 2 runs (16 atoms, 72 k-points): 4.1 min (bands at 5 k-points) and 4.9 min (bands at 7 k-points) on 16 vCPUs (AMD EPYC).", "Our DFT code, r²SCAN single point with band energies (16 atoms, 96 k-points, bands at 4 k-points): 7 s on 16 vCPUs (AMD EPYC).", "Our DFT code, r²SCAN DFPT permittivity and Born charges with their ground state (16 atoms, 45 k-points): 2.4 min on 16 vCPUs (AMD EPYC).", "Our DFT code, r²SCAN DFPT Γ-point phonons with their ground state (16 atoms, 45 k-points): 44 s on 16 vCPUs (AMD EPYC).", "pydefect, finite-size charge corrections, 15 runs: 2 to 3 s each on 4 vCPUs (AMD EPYC), summing to 41 s.", "Its runs, timed or not, include those on the perfect crystal, and the semilocal search for the defect's structures."]}}